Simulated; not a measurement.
{"series": "Responses to fields and strains: AlN with 8 Mg on cation sites and 4 X on cation sites, in a cell of 48 formula units, stress-free", "what_changes": "the element X", "about": "These values are gathered from the members' own records, and the series may have further members that aren't given here. A pair of members is compared in the methods that have both. The methods disagree on it if two put it in opposite orders, each by more than any stated margin, and it's otherwise too close to tell if one is within that margin. Signs are counted likewise. A percentage is null where the mean size is within the margin. Agreement between methods doesn't show that they're right.", "quantities": [{"quantity": "the wurtzite phase's static permittivity along c", "methods_and_checks": ["DFT, for one domain at 0 K, from structures that the learned potential PET-MAD proposed. Each functional has its own relaxations. Against measurements, the static permittivity of stress-free cells in r²SCAN+rVV10 had errors of −35 to +15% (9 values) in AlN and its alloys."], "members": [{"member": "Ta", "r²SCAN+rVV10": 10.33, "r²SCAN": 10.34, "PBEsol": 11.14, "LDA": 10.9, "HSE06": 10.32}, {"member": "V", "r²SCAN+rVV10": 10.94, "r²SCAN": 10.98, "PBEsol": 11.9, "LDA": 11.61, "HSE06": 10.82}], "agreement": {"margin": 0.05, "all methods": {"on_each_member's_sign": {"agree": 2, "disagree": 0}, "on_each_pair's_order": {"agree": 1, "disagree": 0}}, "r²SCAN against r²SCAN+rVV10": {"on_each_member's_sign": {"agree": 2, "disagree": 0}, "on_each_pair's_order": {"agree": 1, "disagree": 0}, "mean_difference": 0.025, "mean_absolute_difference_as_percent_of_the_mean_size": 0.2, "mean_absolute_difference_in_changes_between_members_as_percent_of_their_mean_size": 4.9}, "PBEsol against r²SCAN+rVV10": {"on_each_member's_sign": {"agree": 2, "disagree": 0}, "on_each_pair's_order": {"agree": 1, "disagree": 0}, "mean_difference": 0.885, "mean_absolute_difference_as_percent_of_the_mean_size": 8.3, "mean_absolute_difference_in_changes_between_members_as_percent_of_their_mean_size": 24.6}, "LDA against r²SCAN+rVV10": {"on_each_member's_sign": {"agree": 2, "disagree": 0}, "on_each_pair's_order": {"agree": 1, "disagree": 0}, "mean_difference": 0.62, "mean_absolute_difference_as_percent_of_the_mean_size": 5.8, "mean_absolute_difference_in_changes_between_members_as_percent_of_their_mean_size": 16.4}, "HSE06 against r²SCAN+rVV10": {"on_each_member's_sign": {"agree": 2, "disagree": 0}, "on_each_pair's_order": {"agree": 1, "disagree": 0}, "mean_difference": -0.065, "mean_absolute_difference_as_percent_of_the_mean_size": 0.6, "mean_absolute_difference_in_changes_between_members_as_percent_of_their_mean_size": 18.0}}}, {"quantity": "the wurtzite phase's e33, in C/m²", "methods_and_checks": ["DFT, for one domain at 0 K, from structures that the learned potential PET-MAD proposed. Each functional has its own relaxations. Against measurements, the constants e of stress-free cells in r²SCAN+rVV10 had errors of −13 to +24% (14 values) in AlN and its alloys."], "members": [{"member": "Ta", "r²SCAN+rVV10": 1.81, "r²SCAN": 1.75, "PBEsol": 1.9, "LDA": 2.0, "HSE06": 1.81}, {"member": "V", "r²SCAN+rVV10": 1.62, "r²SCAN": 1.56, "PBEsol": 1.71, "LDA": 1.8, "HSE06": 1.57}], "agreement": {"margin": 0.015, "all methods": {"on_each_member's_sign": {"agree": 2, "disagree": 0}, "on_each_pair's_order": {"agree": 1, "disagree": 0}}, "r²SCAN against r²SCAN+rVV10": {"on_each_member's_sign": {"agree": 2, "disagree": 0}, "on_each_pair's_order": {"agree": 1, "disagree": 0}, "mean_difference": -0.06, "mean_absolute_difference_as_percent_of_the_mean_size": 3.5, "mean_absolute_difference_in_changes_between_members_as_percent_of_their_mean_size": 0.0}, "PBEsol against r²SCAN+rVV10": {"on_each_member's_sign": {"agree": 2, "disagree": 0}, "on_each_pair's_order": {"agree": 1, "disagree": 0}, "mean_difference": 0.09, "mean_absolute_difference_as_percent_of_the_mean_size": 5.2, "mean_absolute_difference_in_changes_between_members_as_percent_of_their_mean_size": 0.0}, "LDA against r²SCAN+rVV10": {"on_each_member's_sign": {"agree": 2, "disagree": 0}, "on_each_pair's_order": {"agree": 1, "disagree": 0}, "mean_difference": 0.185, "mean_absolute_difference_as_percent_of_the_mean_size": 10.8, "mean_absolute_difference_in_changes_between_members_as_percent_of_their_mean_size": 5.3}, "HSE06 against r²SCAN+rVV10": {"on_each_member's_sign": {"agree": 2, "disagree": 0}, "on_each_pair's_order": {"agree": 1, "disagree": 0}, "mean_difference": -0.025, "mean_absolute_difference_as_percent_of_the_mean_size": 1.5, "mean_absolute_difference_in_changes_between_members_as_percent_of_their_mean_size": 26.3}}}, {"quantity": "the wurtzite phase's d33 with its plane clamped, in pm/V", "methods_and_checks": ["DFT, for one domain at 0 K, from structures that the learned potential PET-MAD proposed. Each functional has its own relaxations. Against measurements, the constants d of stress-free cells in r²SCAN+rVV10 had errors of −22 to +28% (9 values) in AlN and its alloys."], "members": [{"member": "Ta", "r²SCAN+rVV10": 6.38, "r²SCAN": 6.12, "PBEsol": 7.31, "LDA": 7.41, "HSE06": 6.42}, {"member": "V", "r²SCAN+rVV10": 5.41, "r²SCAN": 5.21, "PBEsol": 6.28, "LDA": 6.32, "HSE06": 5.24}], "agreement": {"margin": 0.05, "all methods": {"on_each_member's_sign": {"agree": 2, "disagree": 0}, "on_each_pair's_order": {"agree": 1, "disagree": 0}}, "r²SCAN against r²SCAN+rVV10": {"on_each_member's_sign": {"agree": 2, "disagree": 0}, "on_each_pair's_order": {"agree": 1, "disagree": 0}, "mean_difference": -0.23, "mean_absolute_difference_as_percent_of_the_mean_size": 3.9, "mean_absolute_difference_in_changes_between_members_as_percent_of_their_mean_size": 6.2}, "PBEsol against r²SCAN+rVV10": {"on_each_member's_sign": {"agree": 2, "disagree": 0}, "on_each_pair's_order": {"agree": 1, "disagree": 0}, "mean_difference": 0.9, "mean_absolute_difference_as_percent_of_the_mean_size": 15.3, "mean_absolute_difference_in_changes_between_members_as_percent_of_their_mean_size": 6.2}, "LDA against r²SCAN+rVV10": {"on_each_member's_sign": {"agree": 2, "disagree": 0}, "on_each_pair's_order": {"agree": 1, "disagree": 0}, "mean_difference": 0.97, "mean_absolute_difference_as_percent_of_the_mean_size": 16.5, "mean_absolute_difference_in_changes_between_members_as_percent_of_their_mean_size": 12.4}, "HSE06 against r²SCAN+rVV10": {"on_each_member's_sign": {"agree": 2, "disagree": 0}, "on_each_pair's_order": {"agree": 1, "disagree": 0}, "mean_difference": -0.065, "mean_absolute_difference_as_percent_of_the_mean_size": 1.8, "mean_absolute_difference_in_changes_between_members_as_percent_of_their_mean_size": 21.6}}}, {"quantity": "the wurtzite phase's thickness coupling kt², in %", "methods_and_checks": ["DFT, for one domain at 0 K, from structures that the learned potential PET-MAD proposed. Each functional has its own relaxations. Against measurements, the coupling of stress-free cells in r²SCAN+rVV10 had errors of −4 to +94% (7 values) in AlN and its alloys."], "members": [{"member": "Ta", "r²SCAN+rVV10": 11.2, "r²SCAN": 10.4, "PBEsol": 12.3, "LDA": 13.3, "HSE06": 11.3}, {"member": "V", "r²SCAN+rVV10": 8.3, "r²SCAN": 7.7, "PBEsol": 9.3, "LDA": 9.9, "HSE06": 7.9}], "agreement": {"margin": 0.15, "all methods": {"on_each_member's_sign": {"agree": 2, "disagree": 0}, "on_each_pair's_order": {"agree": 1, "disagree": 0}}, "r²SCAN against r²SCAN+rVV10": {"on_each_member's_sign": {"agree": 2, "disagree": 0}, "on_each_pair's_order": {"agree": 1, "disagree": 0}, "mean_difference": -0.7, "mean_absolute_difference_as_percent_of_the_mean_size": 7.2, "mean_absolute_difference_in_changes_between_members_as_percent_of_their_mean_size": 6.9}, "PBEsol against r²SCAN+rVV10": {"on_each_member's_sign": {"agree": 2, "disagree": 0}, "on_each_pair's_order": {"agree": 1, "disagree": 0}, "mean_difference": 1.05, "mean_absolute_difference_as_percent_of_the_mean_size": 10.8, "mean_absolute_difference_in_changes_between_members_as_percent_of_their_mean_size": 3.4}, "LDA against r²SCAN+rVV10": {"on_each_member's_sign": {"agree": 2, "disagree": 0}, "on_each_pair's_order": {"agree": 1, "disagree": 0}, "mean_difference": 1.85, "mean_absolute_difference_as_percent_of_the_mean_size": 19.0, "mean_absolute_difference_in_changes_between_members_as_percent_of_their_mean_size": 17.2}, "HSE06 against r²SCAN+rVV10": {"on_each_member's_sign": {"agree": 2, "disagree": 0}, "on_each_pair's_order": {"agree": 1, "disagree": 0}, "mean_difference": -0.15, "mean_absolute_difference_as_percent_of_the_mean_size": 2.6, "mean_absolute_difference_in_changes_between_members_as_percent_of_their_mean_size": 17.2}}}, {"quantity": "the wurtzite phase's C33, in GPa", "methods_and_checks": ["DFT, for one domain at 0 K, from structures that the learned potential PET-MAD proposed. Each functional has its own relaxations. Against measurements, the stiffness of stress-free cells in r²SCAN+rVV10 had errors of −16 to +14% (19 values) in AlN and its alloys."], "members": [{"member": "Ta", "r²SCAN+rVV10": 285.0, "r²SCAN": 285.0, "PBEsol": 260.0, "LDA": 270.0, "HSE06": 282.0}, {"member": "V", "r²SCAN+rVV10": 299.0, "r²SCAN": 299.0, "PBEsol": 273.0, "LDA": 284.0, "HSE06": 299.0}], "agreement": {"margin": 1.5, "all methods": {"on_each_member's_sign": {"agree": 2, "disagree": 0}, "on_each_pair's_order": {"agree": 1, "disagree": 0}}, "r²SCAN against r²SCAN+rVV10": {"on_each_member's_sign": {"agree": 2, "disagree": 0}, "on_each_pair's_order": {"agree": 1, "disagree": 0}, "mean_difference": 0.0, "mean_absolute_difference_as_percent_of_the_mean_size": 0.0, "mean_absolute_difference_in_changes_between_members_as_percent_of_their_mean_size": 0.0}, "PBEsol against r²SCAN+rVV10": {"on_each_member's_sign": {"agree": 2, "disagree": 0}, "on_each_pair's_order": {"agree": 1, "disagree": 0}, "mean_difference": -25.5, "mean_absolute_difference_as_percent_of_the_mean_size": 8.7, "mean_absolute_difference_in_changes_between_members_as_percent_of_their_mean_size": 7.1}, "LDA against r²SCAN+rVV10": {"on_each_member's_sign": {"agree": 2, "disagree": 0}, "on_each_pair's_order": {"agree": 1, "disagree": 0}, "mean_difference": -15.0, "mean_absolute_difference_as_percent_of_the_mean_size": 5.1, "mean_absolute_difference_in_changes_between_members_as_percent_of_their_mean_size": 0.0}, "HSE06 against r²SCAN+rVV10": {"on_each_member's_sign": {"agree": 2, "disagree": 0}, "on_each_pair's_order": {"agree": 1, "disagree": 0}, "mean_difference": -1.5, "mean_absolute_difference_as_percent_of_the_mean_size": 0.5, "mean_absolute_difference_in_changes_between_members_as_percent_of_their_mean_size": 21.4}}}]}